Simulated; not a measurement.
{"step": "Ti(CH3)* → Ti* + CH3*", "face": "Ti₅Si₃(0001)", "about": "Part of a network of reactions for the thermal atomic layer deposition of Ti5Si3 on itself. The slab was cut from the crystal at rev-vdW-DF2's lattice (a = 7.444, c = 5.105 Å), and is 7.7 Å thick, with its lowest 53% of atoms held and Si and Ti outermost. In rev-vdW-DF2 it had the lowest surface energy of 13 endings of 3 low-index faces that aren't polar, each in its smallest cell, at chemical potentials midway between those of the film's equilibria with its two neighbouring solids. It's a magnet in rev-vdW-DF2, with up to 0.3 μB on an atom, and the learned potentials that proposed its structures take no spin. In rev-vdW-DF2's tests of this slab with Cl, CO and an adatom, a finer k-mesh than the energies' moved an energy of adsorption by up to 0.005 eV (0.2%), and more held layers by 0.08 eV (3.8%), where the percentages are of those energies' mean size. The moments lie in the slab's held underside, and the calculated crystal has none. They vary by a few μB a cell with the method and the k-mesh, at little cost in energy. r²SCAN+rVV10 would make the clean slab a stronger magnet, and 10 meV an atom lower than without spin, but that state isn't used.", "method": "Plane-wave PAW DFT in our DFT code. rev-vdW-DF2 made the structures and vibrations, from starts that learned potentials proposed, and r²SCAN+rVV10, optB88-vdW and RPBE are single points on those structures. optB88-vdW is close kin to rev-vdW-DF2, so their agreement shows little, and RPBE has no dispersion, so it binds large fragments too weakly. A star marks what is adsorbed. Each fragment is alone in its cell on a clean face, where a film that grows is crowded and rough. Energies are electronic, with no zero-point energy unless they say so. The slab is Ti54Si36, with its lowest 48 atoms held, in a cell of 1.44 nm² by 25 Å, with a dipole correction. Its k-mesh is 2×2 shifted for structures and 3×3 shifted for energies, which are extrapolated from a Gaussian smearing of 0.2 eV. Each energy had a search for lower electronic states. rev-vdW-DF2's also tested for a magnet, and the other methods have spin only where it found one. Wavenumbers are with the slab held still, so by the reduced mass the stretch of a bond to one of its atoms is too low, by up to about half where that atom is much the lighter. Reactants and products are each at their lowest found, and apart, from runs that aren't among those timed here. Atoms count as bonded within 1.22 times the sum of their covalent radii plus 0.1 Å, and hollows of different stacking aren't told apart.", "search": "The learned potential PET-MAD began 18 scans and 40 guesses with the bonds half made, and refined the lowest, which it also tried at 24 other places. Another learned potential climbed from 32 copies of the lowest tops. DFT tried 1 of the lowest paths, and a lower one may exist. Moves between sites and conformers are taken to be faster than the step. One calculator jumped between all these structures, which is the likely cause of any warning on its trajectory's energy.", "known_errors": ["Against 15 barriers of small molecules on Ru, Rh, Ir and NiAl, derived from measurements (three are those of functionals that match molecular beams, one of them RPBE), the mean absolute error was 0.41 eV (46% of the mean size) in rev-vdW-DF2, 0.50 (55%) in r²SCAN+rVV10, 0.35 (39%) in optB88-vdW and 0.16 (18%) in RPBE. On average rev-vdW-DF2 put the 7 from the gas 0.56 eV (77%) too low, the 5 splittings on the surface 0.29 eV (31%) too low and the 3 recombinations 0.28 eV (22%) too high. In rev-vdW-DF2, 29 differences between them of over 0.2 eV (0.87 on average) were 58% off, and 86% had the right sign. So rev-vdW-DF2 missed our pass mark (0.2 eV and 25%, with differences under 50% off and 85% right in sign). RPBE met it. Trends between faces are barely tested. No measured case had a halogen, a precursor or a large ligand, or was on Mo or a silicide.", "In all 26 whole reactions that were checked against tabulated enthalpies (of metal halides, carbonyls and RuO₄), all four methods put the way from the gaseous precursor to the film too far uphill, by a mean 1.6 to 1.9 eV a molecule (47% to 57% of the mean size). Their spread doesn't show this error, and how it's shared among the steps is unknown.", "A random 162 steps were searched again on PET-MAD alone, about three times as hard and from another seed. In rev-vdW-DF2 its top was over 0.1 eV lower (about 14% of a typical barrier) in 24, and that much higher in 11. Only 10 of the lower ones were converged saddles that lead to the products, and those were at most 0.5 eV lower.", "As a test of the program alone, VASP made r²SCAN+rVV10 single points on the same structures for 1099 steps of smaller fragments without spin. Its barriers differed from our DFT code's by a mean 0.004 eV (0.6% of their mean size), and by at most 0.03."], "outcome": "The top is a saddle that was converged on DFT's forces, with a negative curvature along its mode. DFT relaxations from its two sides gave the structures before and after it. Those could stop at 0.05 eV/Å, so either may be a shelf and no true minimum.", "top_above_the_reactants_eV": {"rev-vdW-DF2": 0.66, "r²SCAN+rVV10": 0.76, "optB88-vdW": 0.66, "RPBE": 0.74, "range": "0.10 eV, 14% of their mean size (0.10 eV without RPBE)"}, "reaction_energy_eV": {"rev-vdW-DF2": -0.56, "r²SCAN+rVV10": -0.54, "optB88-vdW": -0.52, "RPBE": -0.36, "range": "0.20 eV, 40% of their mean size (0.04 eV without RPBE)", "signs": "agree"}, "rates": {"about": "By transition-state theory, at kT/h over the highest in free energy of the top and the two sides, with no tunnelling, diffusion or count of equivalent paths. Where two fragments meet, a constant is per site, and is to be multiplied by both coverages. The adsorbate's atoms vibrate harmonically on a rigid slab, with imaginary modes and those under 50 cm⁻¹ raised to that, which understates the entropy of what is loosely bound.", "°C": [200, 300, 400], "forward": {"rev-vdW-DF2_zero_point_change_to_the_top_eV": -0.03, "rev-vdW-DF2_prefactor_over_the_top_at_300_°C_per_s": "3.4e+12", "log10_rate_constant_per_s": {"rev-vdW-DF2": [5.8, 7.0, 7.8], "r²SCAN+rVV10": [4.7, 6.1, 7.1], "optB88-vdW": [5.7, 6.9, 7.8], "RPBE": [4.9, 6.3, 7.2], "range": [1.1, 0.9, 0.7], "range_without_RPBE": [1.1, 0.9, 0.7]}}, "backward": {"rev-vdW-DF2_zero_point_change_to_the_top_eV": -0.05, "rev-vdW-DF2_prefactor_over_the_top_at_300_°C_per_s": "2.4e+13", "log10_rate_constant_per_s": {"rev-vdW-DF2": [0.9, 3.1, 4.7], "r²SCAN+rVV10": [0.0, 2.4, 4.1], "optB88-vdW": [1.3, 3.4, 5.0], "RPBE": [2.1, 4.1, 5.6], "range": [2.1, 1.7, 1.5], "range_without_RPBE": [1.3, 1.0, 0.9]}}}, "in_rev-vdW-DF2": {"apart": {"Ti(CH3)*": "Ti to 3 Si and 4 Ti; C to 1 Ti", "Ti*": "Ti to 3 Si and 4 Ti", "CH3*": "C to 3 Ti"}, "along_the_path": {"before": {"eV_against_the_top_on_the_structures_mesh": -0.65, "parting_Ti1–C2_Å": 2.19, "bonded": "Ti to 3 Si and 4 Ti; C to 1 Ti"}, "top": {"eV_against_the_top_on_the_structures_mesh": 0.0, "parting_Ti1–C2_Å": 2.93, "bonded": "Ti to 3 Si and 4 Ti; C to 1 Ti"}, "after": {"eV_against_the_top_on_the_structures_mesh": -1.15, "parting_Ti1–C2_Å": 4.32, "bonded": "Ti to 3 Si and 4 Ti; C to 3 Ti; H to 1 Ti"}}, "at_the_top": {"bonds_to_the_slab_Å": {"Ti1–Ti(s)": [2.49, 3.04, 3.17, 3.28], "Ti1–Si(s)": [2.57, 2.6, 2.63], "C2–Ti(s)": [2.31]}, "own_bonds_Å": {"C2–H3": 1.12, "C2–H4": 1.1, "C2–H5": 1.13}, "bader_charge_e": 0.28, "bader_charges_e": {"Ti1": 0.92, "C2": -0.51, "H3": -0.04, "H4": 0.02, "H5": -0.1}, "work_function_eV": {"clean": 4.54, "with_it": 4.12}, "d_band_centre_of_the_bonded_atoms_when_clean_eV": 1.02, "moment_of_the_cell_μB": {"clean": 2.07, "with_it": 4.88}, "largest_move_of_a_slab_atom_Å": 0.36, "wavenumbers_cm-1": "105i 130 156 175 229 263 331 476 559 1203 1319 1353 2638 2761 2931", "structure_Å": "Ti1 0.00 0.00 1.19; C2 1.23 2.59 1.79; H3 0.82 3.61 2.03; H4 2.18 2.55 2.36; H5 0.50 1.95 2.35; Ti(s) 0.02 -0.24 -1.29; Ti(s) 2.08 1.73 -0.18; Ti(s) 0.52 -2.93 -0.20; Ti(s) -2.75 0.73 -0.20; Si(s) 2.15 -0.97 0.10; Si(s) -1.79 -1.61 0.12; Si(s) -0.52 2.03 -0.30"}}, "doubts": ["Some of these results are doubtful; see the notes after them."], "notes_on_the_results": {"doubts": ["Ti(CH3)* has no spin in r²SCAN+rVV10, which would make the slab a stronger magnet. Its energy includes rev-vdW-DF2's change with spin less the clean slab's, of -0.05 eV.", "Ti(CH3)* had the program's warning on its electronic state: changed order, unconfirmed state.", "Ti* has no spin in r²SCAN+rVV10, which would make the slab a stronger magnet. Its energy includes rev-vdW-DF2's change with spin less the clean slab's, of -0.09 eV.", "CH3* has no spin in r²SCAN+rVV10, which would make the slab a stronger magnet. Its energy includes rev-vdW-DF2's change with spin less the clean slab's, of -0.03 eV.", "CH3* had the program's warning on its electronic state: unconfirmed state.", "The top has no spin in r²SCAN+rVV10, which would make the slab a stronger magnet. Its energy includes rev-vdW-DF2's change with spin less the clean slab's, of -0.08 eV."]}, "run_times": ["a search for a fragment's poses with the learned potential PET-MAD (95 atoms): 324 s on 16 vCPUs (AMD EPYC).", "a search for a step's saddles with the learned potential PET-MAD (95 atoms): 1,469 s on 16 vCPUs (Intel Xeon).", "rev-vdW-DF2 search for a saddle and its ends in our DFT code, with the learned potential PET-MAD choosing the steps (95 atoms): 5,131 s on 16 vCPUs (Intel Xeon).", "rev-vdW-DF2 relaxation of a slab in our DFT code (90 atoms): 360 s on 16 vCPUs (AMD EPYC).", "rev-vdW-DF2 single point on a slab in our DFT code, with a search for lower electronic states, 5 runs (90 to 95 atoms): 38 to 9,352 s each on 16 vCPUs (AMD EPYC, Intel Xeon).", "r²SCAN+rVV10 single point on a slab in our DFT code, with a search for lower electronic states, 2 runs (90 to 95 atoms): 334 to 699 s each on 16 vCPUs (Intel Xeon).", "optB88-vdW single point on a slab in our DFT code, with a search for lower electronic states, 2 runs (90 to 95 atoms): 889 to 913 s each on 16 vCPUs (AMD EPYC, Intel Xeon).", "RPBE single point on a slab in our DFT code, with a search for lower electronic states, 2 runs (90 to 95 atoms): 1,175 to 1,530 s each on 16 vCPUs (AMD EPYC, Intel Xeon).", "searches for saddles and their ends with a learned potential, and not DFT (95 atoms): 21 s on one shared H100.", "rev-vdW-DF2 force constants of an adsorbate by finite differences in our DFT code (95 atoms): 3,891 s on 16 vCPUs (Intel Xeon)."]}